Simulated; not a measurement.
{"formula": "YIn3Se4", "space_group": "R-3m", "property": "band gap", "method": {"name": "HSE06, without phonons or spin–orbit coupling, but for the values that name the coupling", "program": "dft"}, "notes": ["HSE06's band edges were sought on its k-mesh, at points where the ground state's bands lie at or near their edges, and where its own levels pointed to a narrower gap. So a place that symmetry doesn't fix is usually taken from those bands, and is only rough.", "Coordinates of k are in the reciprocal axes of the conventional cell."], "values": {"band_gap_eV": 0.41, "gap_type": "indirect", "valence_top_at": "Γ", "conduction_bottom_at": "near k = (0.33, 0.32, 0.33)", "least_direct_gap_eV": 1.04, "least_direct_gap_at": "Γ", "band_gap_with_spin_orbit_eV": 0.39}, "structure": {"cell": {"a": 4.064, "c": 45.291}, "sites": [["Y", "3a", 0, 0, 0], ["In", "3b", 0, 0, 0.5], ["In", "6c", 0, 0, 0.2483], ["Se", "6c", 0, 0, 0.1329], ["Se", "6c", 0, 0, 0.3694]], "relaxed_in": "r²SCAN+rVV10", "starting_structure": "a calculated one from the Alexandria database"}, "ground_state": {"method": "r²SCAN+rVV10", "program": "dft", "energy_above_hull_meV_per_atom": 69, "band_gap_eV": 0.15, "magnetic_order": "none"}, "notes_on_the_results": {"notes": ["The gap with spin–orbit coupling is HSE06's, less the 0.02 eV that the coupling takes from the gap in r²SCAN on this structure."], "on_the_method": {"known_error": "In our tests on 27 semiconductors to which it gave under 1 eV, HSE06 missed the measured gap by 0.2 eV on average."}}, "run_times": {"this_property": ["HSE06 single point with band energies (8 atoms, 100 k-points, bands at 2 k-points): 51 s on 16 vCPUs (AMD EPYC).", "r²SCAN single point, 2 runs (8 atoms): 5 s (49 k-points) and 8 s (196 k-points) on 4 vCPUs (AMD EPYC).", "r²SCAN single point with band energies, 3 runs (8 atoms, 128 k-points): from 6 s (bands at 11 k-points) to 12 s (bands at 89 k-points) on 4 vCPUs (AMD EPYC), summing to 25 s.", "r²SCAN+SOC single point with band energies (8 atoms, 100 k-points, with a search for the band edges over many further k-points): 17 s on 16 vCPUs (AMD EPYC).", "Together these used 21 vCPU-minutes.", "Of these, the runs added for a study of the band edges with spin–orbit coupling (methods run: r²SCAN, r²SCAN+SOC) used 7.1 vCPU-minutes.", "A calculation may also rest on runs that weren't added for it."]}}